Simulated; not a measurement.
{"formula": "TlCd2InCl8", "space_group": "C2/m", "property": "orbital make-up of the electronic states", "method": {"name": "r²SCAN+rVV10, with Löwdin's projections of the states", "program": "our DFT code", "known_error": "In our tests on 61 crystals, our DFT code and VASP agreed within 0.05 eV on a centre and 1 point on a share nine times in ten, but another choice of orbitals often changes a share by 10 to 60% of itself, and typically moves a centre by 0.1 eV, or by 0.3 for an early metal's d and 0.7 for a metal's p."}, "notes": ["Our DFT code projects the states on free atoms' orbitals, made orthogonal by Löwdin's method, and our own script averages over energy, so counts and shares are approximate.", "A shell's centre is the mean energy of the middle 80% of its filled states, over all its element's atoms, and its marks are the means around their 10% and 90% points. Its count includes its share of the bonds, so a formally empty shell has one too.", "In our tests against measurement (in arXiv:1505.05245 and arXiv:2007.11150), r²SCAN put the d states of Zn and Cd 1.6 to 3.2 eV too high.", "Energies are from the valence-band top, and states are counted down to −17 eV. A shell may have gaps between its marks, so its centre is a mean and needn't be a level. Weight in a distant band can pull a mark far out, and the centre too.", "The shares of the highest filled and the lowest empty state are means over any states that are degenerate with them. Those within 0.3 eV can differ, since a flatter band nearby can outweigh that state.", "These states are calculated without spin–orbit coupling, which would split In 5p and Tl 6p.", "The remaining notes are on the crystal's structure and ground state.", "Without spin–orbit coupling, the gap in r²SCAN+rVV10 of a halide of Tl or Pb is typically about 10% too narrow."], "caution": "Some of these results are doubtful; see the notes after them.", "values": {"filled_shells": {"Tl 6s": {"electrons_per_atom": 2.0, "centre_eV": -2.77, "lower_mark_eV": -4.2, "upper_mark_eV": -0.2}, "Tl 6p": {"electrons_per_atom": 0.7, "centre_eV": null, "lower_mark_eV": null, "upper_mark_eV": -1.2}, "Cd 4d": {"electrons_per_atom": 10.0, "centre_eV": -7.1, "lower_mark_eV": -7.3, "upper_mark_eV": -6.5}, "In 5s": {"electrons_per_atom": 0.8, "centre_eV": -6.82, "lower_mark_eV": -14.8, "upper_mark_eV": -4.1}, "In 5p": {"electrons_per_atom": 1.4, "centre_eV": null, "lower_mark_eV": null, "upper_mark_eV": -2.3}, "Cl 3p": {"electrons_per_atom": 5.5, "centre_eV": -1.82, "lower_mark_eV": -3.9, "upper_mark_eV": -0.7}}, "shares_within_0.3_eV_of_the_valence_band_top_percent": {"Cl 3p": 71, "Tl 6s": 26, "Cd 4d": 1, "the rest": 1}, "shares_within_0.3_eV_of_the_conduction_band_bottom_percent": {"In 5s": 31, "Cl 3p": 25, "Tl 6p": 2, "Tl 6s": 1, "the rest": 40}, "shares_of_the_highest_filled_state_percent": {"Cl 3p": 72, "Tl 6s": 26, "Cd 4d": 1, "the rest": 1}, "shares_of_the_lowest_empty_state_percent": {"In 5s": 30, "Cl 3p": 24, "Tl 6s": 2, "the rest": 44}}, "structure": {"cell": {"a": 9.619, "b": 7.914, "c": 8.866, "beta": 103.64}, "sites": [["Tl", "2a", 0, 0, 0], ["Cd", "4i", 0.436, 0, 0.7664], ["In", "2c", 0, 0, 0.5], ["Cl", "4i", 0.2605, 0, 0.5003], ["Cl", "4i", 0.324, 0, 0.991], ["Cl", "8j", 0.0509, 0.2201, 0.7141]], "relaxed_in": "r²SCAN+rVV10", "starting_structure": "a calculated one from the Alexandria database"}, "ground_state": {"method": "r²SCAN+rVV10", "program": "our DFT code", "energy_above_hull_meV_per_atom": 82, "magnetic_order": "none"}, "notes_on_the_results": {"notes": ["Part of Tl 6p lies far down, among the s bands, which pull its lower mark down to −14.6 eV, and can pull its centre too, which comes out at −4.88 eV, so neither is given as a value.", "Part of In 5p lies far down, among the s bands, which pull its lower mark down to −14.5 eV, and can pull its centre too, which comes out at −7.89 eV, so neither is given as a value.", "The rest of the states lies in shells that aren't named, such as most elements' outer s, or in no orbital, as between the atoms. At the conduction-band bottom it is so large that the named shells are a poor description. Most metals' empty p shells aren't projected on, so their neighbours' counts and shares take in part of that weight."]}, "run_times": {"this_property": ["Our DFT code, r²SCAN+rVV10 single point with density of states (12 atoms, 48 k-points, 567-point k-mesh for the density of states): 30 s on 16 vCPUs (Intel Xeon)."]}}